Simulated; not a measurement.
{"material": "SrZrO₃/CaZr₀.₅Sn₀.₅O₃ on KTaO₃(001)", "family": "junctions of perovskite oxides", "design": {"substrate": "KTaO3", "face": "001", "first": "SrZrO3", "second": "CaZr0.5Sn0.5O3"}, "junction": "SrZrO₃/CaZr₀.₅Sn₀.₅O₃ on KTaO₃(001)", "structure": "perovskite", "substrate": "KTaO₃", "face": "(001)", "method": {"program": "dft", "version": "0.2.0 for most permittivities and relaxations of superlattices", "settings": "PAW at 520 eV. Each layer is relaxed in r²SCAN as a strained bulk crystal. Its band edges are those of a dielectric-dependent hybrid, which is PBE0 with its share of exact exchange set once to the inverse of the layer's electronic permittivity in r²SCAN. r²SCAN adds the shifts from a finer k-mesh and from spin–orbit coupling. The potentials at the atoms of an r²SCAN superlattice line up the two layers, whose middles are held while the interfaces relax, and the barriers are the mean of its two interfaces'."}, "check_against_measurements": {"summary": "The barrier for holes was compared with five measured junctions (Schafranek et al., 2011; Treske et al., 2015; Baniecki et al., 2017; Kim et al., 2019; Hoffmann et al., 2026), which are too few for a verdict. Two of the five are photoemission values that their authors think 0.3 and 0.4 eV too small, and two more junctions were left out since laboratories disagree. Its mean error was 0.58 eV in a value, more than the measured values' mean size of 0.34 eV, and 0.43 eV in a change between two junctions, which beats predicting no change (0.73 eV) only through one of the five. Two barriers calculated as 1.1 eV were measured as 0.16 and 0.30 eV, and one calculated as −0.54 eV as 0.15 eV. HSE06, which hadn't been chosen beforehand, did better on the same five, with 0.37 eV in a value and 0.16 eV in a change. The barrier for electrons did worse than predicting no change, with a mean error of 1.2 eV on six junctions, whose values were derived from valence offsets and gaps, or from tunnelling fits that their authors call underestimates (Kim et al., 2017 and 2019; Cho et al., 2021). Alloys and the gaps are unchecked.", "properties": {"barrier for holes": {"bar": "missed, with too few cases, an error in a change of 0.43 eV, against a bar of 0.35 and 0.73 for predicting no change, and an error in a value of 0.58 eV, against a bar of 0.17", "least_change_taken_as_resolved": "0.75 eV"}}, "failed": {"barrier for electrons": "an error in a change of 0.83 eV, against a bar of 0.13 and 0.27 for predicting no change"}}, "warnings": "An alloy is one small ordered cell, the interfaces are undoped, and the atoms don't vibrate. Whether a layer could be grown, or would relax its strain, separate or take another structure, is untested. Each bulk layer keeps a centre of inversion, so a ferroelectric is calculated unpolarised. The superlattice's free planes can polarise. In five junctions with a titanate, barring their moves in the plane changed the r²SCAN line-up by up to 0.05 eV. Relaxed in the DFT code's r²SCAN, eleven alloys' lattice constants lay from 0.1% below to 0.8% above the interpolated ones, so an alloy's strains can be out by that much. Two B cations in equal amounts are in rock-salt order, whose gap may be far from a random alloy's. The layers share an AO plane at one interface and a BO₂ plane at the other, and the barriers are the mean of the two. Those planes leave no charge even where the cations' valences differ, so any electron gas is left out.", "definitions": "The barrier for electrons is the second layer's conduction edge less the first's, and that for holes is the first's valence edge less the second's. Of the four methods, the last is the result, and the only one that the check against measurements speaks of. The substrate only sets the lattice in the plane. Strain is positive under tension, against a lattice that in an alloy is interpolated linearly between calculated ones.", "barriers_from_the_first_layer_into_the_second_eV": {"r²SCAN": {"electrons": 0.497, "holes": 0.056}, "HSE06": {"electrons": 0.52, "holes": 0.044}, "dielectric-dependent hybrid": {"electrons": 0.571, "holes": 0.143}, "that hybrid with spin–orbit coupling": {"electrons": 0.595, "holes": 0.162}}, "calculated_alignment": "straddling (type I)", "layers": [{"material": "SrZrO₃", "is_an_ordered_model_of_an_alloy": false, "strains_along_the_cell_vectors_in_the_plane_percent": [-2.91, -2.91], "principal_strains_in_the_plane_percent": [-2.91, -2.91], "strain_along_the_growth_percent": 2.93, "mean_bonds_A": {"Zr–O": 2.08}, "mean_B_O_B_angles_degrees": {"in the plane": 150.8, "across the plane": 175.5}, "electronic_permittivity_r2scan": 4.27, "share_of_exact_exchange": 0.234, "orbitals_of_the_edges_r2scan": {"valence": {"O 2p": 0.988, "Zr 4p": 0.011}, "conduction": {"O 2p": 0.037, "Zr 4d": 0.96}}, "gap_eV": {"r²SCAN": 4.294, "HSE06": 5.346, "dielectric-dependent hybrid": 5.942, "that hybrid with spin–orbit coupling": 5.897}, "structure_before_relaxing_A": {"symbols": ["O", "O", "O", "O", "O", "O", "O", "O", "O", "O", "O", "O", "Zr", "Zr", "Zr", "Zr", "Sr", "Sr", "Sr", "Sr"], "cell": [[5.643, 0.0, 0.0], [0.0, 5.643, 0.0], [0.0, 0.0, 8.366834]], "positions": [[1.269675, 1.551825, -0.209156], [4.091175, 1.269675, 0.209156], [1.551825, 4.373325, -0.209156], [4.373325, 4.091175, 0.209156], [0.28217, 0.0, 2.091708], [2.53933, 2.8215, 2.091708], [1.551825, 1.269675, 4.392573], [4.373325, 1.551825, 3.974261], [1.269675, 4.091175, 4.392573], [4.091175, 4.373325, 3.974261], [-0.28217, 0.0, 6.275125], [3.10367, 2.8215, 6.275125], [0.0, 0.0, 0.0], [2.8215, 2.8215, 0.0], [0.0, 0.0, 4.183417], [2.8215, 2.8215, 4.183417], [2.8215, 0.0, 2.091708], [0.0, 2.8215, 2.091708], [2.8215, 0.0, 6.275125], [0.0, 2.8215, 6.275125]]}, "structure_after_relaxing_A": {"symbols": ["O", "O", "O", "O", "O", "O", "O", "O", "O", "O", "O", "O", "Zr", "Zr", "Zr", "Zr", "Sr", "Sr", "Sr", "Sr"], "cell": [[5.643, 0.0, 0.0], [0.0, 5.643, 0.0], [0.0, -0.013541, 8.460577]], "positions": [[1.044748, 1.763244, 8.408936], [3.866248, 1.044715, 0.051641], [1.776752, 4.584744, 8.408936], [4.598252, 3.866215, 0.051641], [0.083104, -0.003385, 2.115144], [2.738396, 2.818115, 2.115144], [1.776752, 1.037945, 4.28193], [4.598252, 1.770014, 4.178648], [1.044748, 3.859445, 4.28193], [3.866248, 4.591514, 4.178648], [5.559896, -0.010156, 6.345433], [2.904604, 2.811344, 6.345433], [-0.0, -0.0, -0.0], [2.8215, 2.8215, 0.0], [0.0, -0.00677, 4.230289], [2.8215, 2.81473, 4.230289], [2.802171, -0.003385, 2.115144], [0.019329, 2.818115, 2.115144], [2.840829, -0.010156, 6.345433], [-0.019329, 2.811344, 6.345433]]}}, {"material": "CaZr₀.₅Sn₀.₅O₃", "is_an_ordered_model_of_an_alloy": true, "strains_along_the_cell_vectors_in_the_plane_percent": [0.2, 0.2], "principal_strains_in_the_plane_percent": [0.2, 0.2], "strain_along_the_growth_percent": -0.12, "mean_bonds_A": {"Zr–O": 2.093, "Sn–O": 2.065}, "mean_B_O_B_angles_degrees": {"in the plane": 147.5, "across the plane": 145.6}, "electronic_permittivity_r2scan": 4.02, "share_of_exact_exchange": 0.249, "orbitals_of_the_edges_r2scan": {"valence": {"O 2p": 0.989}, "conduction": {"O 2s": 0.092, "O 2p": 0.108, "Zr 5s": 0.014, "Zr 4d": 0.492, "Sn 5s": 0.292}}, "gap_eV": {"r²SCAN": 4.847, "HSE06": 5.91, "dielectric-dependent hybrid": 6.656, "that hybrid with spin–orbit coupling": 6.653}, "structure_before_relaxing_A": {"symbols": ["O", "O", "O", "O", "O", "O", "O", "O", "O", "O", "O", "O", "Zr", "Sn", "Sn", "Zr", "Ca", "Ca", "Ca", "Ca"], "cell": [[5.643, 0.0, 0.0], [0.0, 5.643, 0.0], [0.0, 0.0, 7.955681]], "positions": [[1.269675, 1.551825, -0.198888], [4.091175, 1.269675, 0.198888], [1.551825, 4.373325, -0.198888], [4.373325, 4.091175, 0.198888], [0.282155, 0.0, 1.98892], [2.539345, 2.8215, 1.98892], [1.269675, 1.551825, 4.176729], [4.091175, 1.269675, 3.778952], [1.551825, 4.373325, 4.176729], [4.373325, 4.091175, 3.778952], [-0.282155, 0.0, 5.96676], [3.103655, 2.8215, 5.96676], [0.0, 0.0, 0.0], [2.8215, 2.8215, 0.0], [0.0, 0.0, 3.97784], [2.8215, 2.8215, 3.97784], [2.8215, 0.0, 1.98892], [0.0, 2.8215, 1.98892], [2.8215, 0.0, 5.96676], [0.0, 2.8215, 5.96676]]}, "structure_after_relaxing_A": {"symbols": ["O", "O", "O", "O", "O", "O", "O", "O", "O", "O", "O", "O", "Zr", "Sn", "Sn", "Zr", "Ca", "Ca", "Ca", "Ca"], "cell": [[5.643, 0.0, 0.0], [0.0, 5.643, 0.0], [-0.024905, 0.0, 7.955355]], "positions": [[1.121051, 1.691604, 7.519262], [3.937415, 1.140999, 0.420885], [1.68068, 4.502001, 7.534469], [4.497044, 3.951396, 0.436093], [0.572883, 0.209649, 2.005519], [2.236164, 3.031149, 1.972159], [1.103462, 1.680501, 4.398563], [3.955003, 1.129896, 3.541585], [1.663091, 4.513104, 4.41377], [4.514633, 3.962499, 3.556792], [5.045211, -0.209649, 5.949836], [3.381931, 2.611851, 5.983196], [0.0, 0.0, -0.0], [2.8215, 2.8215, 0.0], [-0.012453, 0.0, 3.977677], [2.809047, 2.8215, 3.977677], [2.875451, -0.26129, 1.973563], [-0.066403, 2.56021, 2.004114], [2.742644, 0.26129, 5.981792], [0.041498, 3.08279, 5.95124]]}}], "superlattice": {"thicknesses_A": {"CaZr₀.₅Sn₀.₅O₃": 21.9, "SrZrO₃": 27.5}, "atoms_held": [1, 3, 6, 8, 11, 14, 17, 20, 23, 26, 29, 31, 34, 36, 39, 42, 45, 48, 51, 53, 56, 59, 63, 66, 70, 73, 76, 79, 82, 85, 89, 92, 95, 98, 102, 105, 108, 111, 115, 118], "structure_before_relaxing_A": {"symbols": ["O", "O", "O", "O", "O", "O", "O", "O", "O", "O", "O", "O", "O", "O", "O", "O", "O", "O", "O", "O", "O", "O", "O", "O", "O", "O", "O", "O", "O", "O", "O", "O", "O", "Zr", "Zr", "Zr", "Sn", "Sn", "Sn", "Sn", "Sn", "Zr", "Zr", "Zr", "Ca", "Ca", "Ca", "Ca", "Ca", "Ca", "Ca", "Ca", "Ca", "Ca", "Ca", "O", "O", "O", "O", "O", "O", "O", "O", "O", "O", "O", "O", "O", "O", "O", "O", "O", "O", "O", "O", "O", "O", "O", "O", "O", "O", "O", "O", "O", "O", "O", "O", "O", "O", "O", "O", "O", "O", "O", "Zr", "Zr", "Zr", "Zr", "Zr", "Zr", "Zr", "Zr", "Zr", "Zr", "Zr", "Zr", "Zr", "Sr", "Sr", "Sr", "Sr", "Sr", "Sr", "Sr", "Sr", "Sr", "Sr", "Sr", "Sr", "Sr"], "cell": [[5.643, 0.0, 0.0], [0.0, 5.643, 0.0], [-0.068489, -0.044008, 49.374102]], "positions": [[1.077467, 1.647596, 48.938009], [1.121051, 1.691604, 7.519262], [1.096146, 1.691604, 15.474617], [3.91251, 1.140999, 8.37624], [3.887605, 1.140999, 16.331595], [1.637096, 4.457993, 48.953216], [1.68068, 4.502001, 7.534469], [1.655775, 4.502001, 15.489824], [4.472139, 3.951396, 8.391448], [4.447234, 3.951396, 16.346803], [0.572883, 0.209649, 2.005519], [0.547978, 0.209649, 9.960874], [0.523073, 0.209649, 17.916229], [2.236164, 3.031149, 1.972159], [2.211259, 3.031149, 9.927514], [2.186354, 3.031149, 17.882869], [1.103462, 1.680501, 4.398563], [1.078557, 1.680501, 12.353918], [1.053652, 1.680501, 20.309273], [3.955003, 1.129896, 3.541585], [3.930098, 1.129896, 11.49694], [3.905193, 1.129896, 19.452295], [1.663091, 4.513104, 4.41377], [1.638186, 4.513104, 12.369125], [1.613281, 4.513104, 20.32448], [4.514633, 3.962499, 3.556792], [4.489728, 3.962499, 11.512147], [4.464823, 3.962499, 19.467502], [5.045211, 5.433351, 5.949836], [5.020306, 5.433351, 13.905191], [3.381931, 2.611851, 5.983196], [3.357026, 2.611851, 13.938551], [3.332121, 2.611851, 21.893906], [0.0, -0.0, 0.0], [5.618095, -0.0, 7.955355], [5.59319, -0.0, 15.91071], [2.796595, 2.8215, 7.955355], [2.77169, 2.8215, 15.91071], [5.630547, -0.0, 3.977677], [5.605642, -0.0, 11.933032], [5.580737, -0.0, 19.888387], [2.809047, 2.8215, 3.977677], [2.784142, 2.8215, 11.933032], [2.759237, 2.8215, 19.888387], [2.875451, 5.38171, 1.973563], [2.850546, 5.38171, 9.928918], [2.825641, 5.38171, 17.884273], [5.576597, 2.56021, 2.004114], [5.551692, 2.56021, 9.959469], [5.526787, 2.56021, 17.914824], [2.742644, 0.26129, 5.981792], [2.717739, 0.26129, 13.937147], [0.041498, 3.08279, 5.95124], [0.016593, 3.08279, 13.906595], [-0.008312, 3.08279, 21.86195], [0.976259, 1.7734, 23.940729], [0.976259, 1.759859, 32.401306], [0.976259, 1.746318, 40.861883], [3.797759, 1.04133, 24.044011], [3.797759, 1.027789, 32.504588], [3.797759, 1.014248, 40.965165], [3.866248, 1.044715, 0.051641], [1.708263, 4.5949, 23.940729], [1.708263, 4.581359, 32.401306], [1.708263, 4.567818, 40.861883], [4.529763, 3.86283, 24.044011], [4.529763, 3.849289, 32.504588], [4.529763, 3.835748, 40.965165], [4.598252, 3.866215, 0.051641], [0.014615, -0.00677, 26.107514], [0.014615, -0.020311, 34.568091], [0.014615, -0.033852, 43.028668], [2.669907, 2.81473, 26.107514], [2.669907, 2.801189, 34.568091], [2.669907, 2.787648, 43.028668], [1.708263, 1.03456, 28.2743], [1.708263, 1.021019, 36.734877], [1.708263, 1.007478, 45.195454], [4.529763, 1.766629, 28.171018], [4.529763, 1.753088, 36.631595], [4.529763, 1.739547, 45.092172], [0.976259, 3.85606, 28.2743], [0.976259, 3.842519, 36.734877], [0.976259, 3.828978, 45.195454], [3.797759, 4.588129, 28.171018], [3.797759, 4.574588, 36.631595], [3.797759, 4.561047, 45.092172], [5.491407, -0.0, 21.877226], [5.491407, -0.013541, 30.337803], [5.491407, -0.027082, 38.79838], [5.491407, -0.040623, 47.258957], [2.836115, 2.807959, 30.337803], [2.836115, 2.794418, 38.79838], [2.836115, 2.780877, 47.258957], [5.574511, -0.003385, 23.99237], [5.574511, -0.016926, 32.452947], [5.574511, -0.030467, 40.913524], [2.753011, 2.818115, 23.99237], [2.753011, 2.804574, 32.452947], [2.753011, 2.791033, 40.913524], [2.8215, 2.8215, -0.0], [5.574511, -0.010155, 28.222659], [5.574511, -0.023696, 36.683236], [5.574511, -0.037237, 45.143813], [2.753011, 2.811345, 28.222659], [2.753011, 2.797804, 36.683236], [2.753011, 2.784263, 45.143813], [2.733682, -0.00677, 26.107514], [2.733682, -0.020311, 34.568091], [2.733682, -0.033852, 43.028668], [5.59384, 2.81473, 26.107514], [5.59384, 2.801189, 34.568091], [-0.04916, 2.787648, 43.028668], [2.77234, -0.0, 21.877226], [2.77234, -0.013541, 30.337803], [2.77234, -0.027082, 38.79838], [2.77234, -0.040623, 47.258957], [5.555182, 2.807959, 30.337803], [5.555182, 2.794418, 38.79838], [5.555182, 2.780877, 47.258957]]}, "structure_after_relaxing_A": {"symbols": ["O", "O", "O", "O", "O", "O", "O", "O", "O", "O", "O", "O", "O", "O", "O", "O", "O", "O", "O", "O", "O", "O", "O", "O", "O", "O", "O", "O", "O", "O", "O", "O", "O", "Zr", "Zr", "Zr", "Sn", "Sn", "Sn", "Sn", "Sn", "Zr", "Zr", "Zr", "Ca", "Ca", "Ca", "Ca", "Ca", "Ca", "Ca", "Ca", "Ca", "Ca", "Ca", "O", "O", "O", "O", "O", "O", "O", "O", "O", "O", "O", "O", "O", "O", "O", "O", "O", "O", "O", "O", "O", "O", "O", "O", "O", "O", "O", "O", "O", "O", "O", "O", "O", "O", "O", "O", "O", "O", "O", "Zr", "Zr", "Zr", "Zr", "Zr", "Zr", "Zr", "Zr", "Zr", "Zr", "Zr", "Zr", "Zr", "Sr", "Sr", "Sr", "Sr", "Sr", "Sr", "Sr", "Sr", "Sr", "Sr", "Sr", "Sr", "Sr"], "cell": [[5.643, 0.0, 0.0], [0.0, 5.643, 0.0], [-0.068489, -0.044008, 49.374102]], "positions": [[0.978098, 1.705385, 49.086649], [1.121051, 1.691604, 7.519262], [1.09658, 1.688461, 15.464135], [3.91251, 1.140999, 8.37624], [3.881918, 1.138924, 16.339348], [1.700458, 4.532033, 49.076999], [1.68068, 4.502001, 7.534469], [1.653819, 4.502695, 15.499447], [4.472139, 3.951396, 8.391448], [4.445015, 3.952268, 16.356594], [0.552237, 0.192775, 2.009949], [0.547978, 0.209649, 9.960874], [0.507174, 0.230762, 17.920199], [2.261887, 3.026667, 1.992428], [2.211259, 3.031149, 9.927514], [2.186666, 3.009103, 17.877849], [1.113088, 1.668514, 4.402102], [1.078557, 1.680501, 12.353918], [1.014906, 1.70547, 20.329528], [3.955398, 1.125631, 3.522399], [3.930098, 1.129896, 11.49694], [3.889791, 1.123708, 19.514322], [1.658168, 4.504364, 4.426062], [1.638186, 4.513104, 12.369125], [1.588885, 4.49868, 20.230888], [4.519376, 3.957505, 3.533893], [4.489728, 3.962499, 11.512147], [4.428988, 3.985053, 19.496119], [5.0378, 5.429055, 5.949602], [5.020306, 5.433351, 13.905191], [3.392329, 2.609073, 5.988492], [3.357026, 2.611851, 13.938551], [3.243869, 2.756201, 21.931616], [0.034767, -0.04067, -0.004372], [5.618095, 0.0, 7.955355], [5.589357, 0.005985, 15.913284], [2.796595, 2.8215, 7.955355], [2.770445, 2.819301, 15.909391], [5.625503, -0.003996, 3.980142], [5.605642, 0.0, 11.933032], [5.579918, 0.002315, 19.894507], [2.819718, 2.821746, 3.986719], [2.784142, 2.8215, 11.933032], [2.726178, 2.817146, 19.889716], [2.861102, 5.38273, 1.951464], [2.850546, 5.38171, 9.928918], [2.815557, 5.374226, 17.897903], [5.603482, 2.549987, 1.971128], [5.551692, 2.56021, 9.959469], [5.517622, 2.577748, 17.939186], [2.736438, 0.261138, 5.982351], [2.717739, 0.26129, 13.937147], [0.052534, 3.082053, 5.949075], [0.016593, 3.08279, 13.906595], [-0.073238, 3.057795, 21.952661], [1.021109, 1.757712, 23.638478], [0.976259, 1.759859, 32.401306], [0.974492, 1.750317, 40.8481], [3.812495, 1.068815, 24.223889], [3.797759, 1.027789, 32.504588], [3.802011, 1.022755, 40.973406], [3.913934, 1.080696, 0.299642], [1.66544, 4.562204, 23.850355], [1.708263, 4.581359, 32.401306], [1.708405, 4.572013, 40.848213], [4.521249, 3.902587, 24.230448], [4.529763, 3.849289, 32.504588], [4.523893, 3.844122, 40.974177], [4.542116, 3.901903, 0.312957], [0.162816, 0.085261, 26.102905], [0.014615, -0.020311, 34.568091], [0.061587, -0.044286, 43.025949], [2.534726, 2.792779, 26.107436], [2.669907, 2.801189, 34.568091], [2.619598, 2.77496, 43.024795], [1.724619, 1.02458, 28.3514], [1.708263, 1.021019, 36.734877], [1.671341, 1.051637, 45.246407], [4.520434, 1.747958, 28.146568], [4.529763, 1.753088, 36.631595], [4.529807, 1.750933, 45.015925], [0.984368, 3.856426, 28.304554], [0.976259, 3.842519, 36.734877], [1.005607, 3.871448, 45.245237], [3.838887, 4.553455, 28.099423], [3.797759, 4.574588, 36.631595], [3.791302, 4.57369, 45.011965], [5.194167, -0.204574, 21.925206], [5.460521, -0.015299, 30.335486], [5.491407, -0.027082, 38.79838], [5.315395, -0.081092, 47.252722], [2.865815, 2.839352, 30.33664], [2.836115, 2.794418, 38.79838], [3.004778, 2.746422, 47.247839], [5.554811, 0.039227, 23.986274], [5.574511, -0.016926, 32.452947], [5.575485, -0.0248, 40.912916], [2.787474, 2.847731, 23.991949], [2.753011, 2.804574, 32.452947], [2.75008, 2.796903, 40.912252], [2.780984, 2.784841, -0.012287], [5.593805, -0.009273, 28.217788], [5.574511, -0.023696, 36.683236], [5.557511, -0.023324, 45.141173], [2.74834, 2.799526, 28.218815], [2.753011, 2.797804, 36.683236], [2.76439, 2.799573, 45.138778], [2.725574, -0.028689, 26.127872], [2.733682, -0.020311, 34.568091], [2.713843, -0.006941, 43.017465], [5.607774, 2.8002, 26.130194], [5.59384, 2.801189, 34.568091], [-0.033725, 2.812253, 43.018497], [2.711231, 0.187213, 21.959573], [2.795196, -0.03994, 30.344316], [2.77234, -0.027082, 38.79838], [2.780539, -0.00521, 47.214352], [5.550316, 2.800003, 30.337744], [5.555182, 2.794418, 38.79838], [5.543124, 2.81298, 47.216487]]}}, "run_times": ["r²SCAN relaxation of a strained layer in the DFT code, 4 runs (20 atoms): 38 to 61 s each on 16 vCPUs (AMD EPYC, Intel Xeon).", "r²SCAN bands and permittivity of a strained layer in the DFT code, 2 runs (20 atoms): 112 to 147 s each on 16 vCPUs (Intel Xeon).", "r²SCAN, HSE06, dielectric-dependent hybrid and spin–orbit levels of a strained layer in the DFT code, 2 runs (20 atoms): 118 to 211 s each on 16 vCPUs (AMD EPYC, Intel Xeon).", "r²SCAN relaxation of the superlattice (120 atoms): 391 s on 16 vCPUs (Intel Xeon)."]}